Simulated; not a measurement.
{"material": "amorphous SiO₂/largely crystalline HfO₂ with an oxide layer of 50% Be and 50% Ga", "family": "dipole layers between amorphous silica and largely crystalline hafnia", "design": {"dopant": "Be", "codopant": "Ga", "share": 50}, "added_cations_1e14_per_cm2": {"Be": 3.63, "Ga": 3.63}, "method": "Learned potentials made this structure. NEP89 quenched the two films, and PET-MAD relaxed them, and then, with every mass set to 25 u, melted the middle of the stack at 5000 K, held it at 3200 K for 4.5 ps, cooled it to 1400 K in 9 ps and then to 100 K, and relaxed it. r²SCAN at 500 eV (PAW, Γ point, dipole correction) then relaxed it for up to 12 steps, towards 0.12 eV/Å. Atoms tagged 0 stayed where the potentials put them, and those tagged 2 moved as one body. The undoped stacks' and crystalline oxides' values were calculated beforehand in the DFT code, with the same PAW files. A threshold shift is the vacuum step of a blank, which is the same stack with a layer of HfO₂, less this stack's.", "check_against_measurements": "This method missed its check: for six elements, differences between mean shifts were 0.32 V off, where 0.25 was allowed and predicting no change gives 0.44. That supports a large change's direction, and not its size. The other quantities are unchecked. No measured shift was compared for Be. No measured shift was compared for Ga.", "limits": "There is no silicon channel, gate metal or fixed charge, and the layer was put at the interface by hand. The potentials have no explicit long-range electrostatics. PET-MAD's energies favour large dipoles more than r²SCAN's do, so it probably exaggerates differences between layers. The slab's free faces can set its gap. The melt's height is fixed by an assumed volume for each oxide, which the added thickness mostly repeats.", "note": "This is one small glass. Its step scatters from glass to glass by 0.6 to 1.2 V, depending on the layer, so only the mean of many is a prediction. A state's shares are as the DFT code divides it among the atoms, and another division would give other shares.", "zero_of_the_shifts": "The blank only adds HfO₂ to HfO₂, which should shift nothing, yet its vacuum step lies 0.26 ± 0.05 V from that of the stack with no layer, for an unknown cause. So the zero of these shifts is unsure by about that much, and those from the blank were mostly more negative than the measured ones.", "threshold_shift_of_all_cells_V": {"mean": 0.03, "standard_error": 0.076, "cells": 126, "mean_from_the_stack_with_no_layer": 0.293}, "r2SCAN": {"vacuum_step_hafnia_less_silica_eV": -1.889, "slab_gap_eV": 4.059, "highest_filled_state_shares": {"O": 0.96, "Si": 0.01, "Hf": 0.02, "Be": 0.0, "Ga": 0.01}, "lowest_empty_state_shares": {"O": 0.43, "Si": 0.0, "Hf": 0.57, "Be": 0.0, "Ga": 0.0}, "threshold_shift_V": 0.281, "largest_force_left_eV_per_angstrom": 0.827, "dopants": {"Be": {"effective_coordination_number": 3.38, "oxygen_bond_angstrom": 1.572, "share_of_its_oxygens_on_Si": 0.42, "share_of_its_oxygens_on_Hf": 0.67}, "Ga": {"effective_coordination_number": 4.04, "oxygen_bond_angstrom": 1.848, "share_of_its_oxygens_on_Si": 0.53, "share_of_its_oxygens_on_Hf": 0.47}}, "Si_O_Si_bridges": 42, "oxygens_on_one_Si": 12, "O_O_bonds": 0}, "structure_from_the_learned_potentials": {"cell_angstrom": [10.5, 10.5, 28.0], "elements": "O O O Si O Si O Si O O O Si Si O Si O Si O O Si O O O Si Si O O O Si Si O Si O Si O Si O Si O Si O O Si O Si O O O O Si O O O O O O O O O O Si O Si O Si O O O O O Si O Hf Hf O Hf O O O O O O Hf O Hf Hf O Hf O Hf O O O O O Hf Hf Hf O O Hf O Hf O O O O Hf Hf O O O Hf O O O Hf O O Hf O O O Hf O O O O O O Hf O Hf O O O Hf O O Hf O O Hf O Be Be Ga O O O O O Be O Ga O Be O Ga O O Ga", "tags": "111010011010001111101001000000111001010101100100101101010011110010001110222112122122121111221112111212121121212122121122212221212111212212121221111111111111111111", "positions_angstrom": [[2.271, 6.396, 9.973], [5.012, 9.939, 13.989], [4.385, 0.302, 9.73], [3.048, 6.274, 8.486], [5.869, 5.931, 9.961], [3.704, 4.766, 6.021], [3.866, 1.414, 7.531], [5.07, 0.18, 12.54], [2.09, 9.26, 10.054], [5.513, 8.206, 5.406], [8.013, 4.415, 9.897], [8.765, 9.824, 6.339], [5.03, 0.634, 8.348], [2.208, 0.648, 5.582], [1.999, 3.876, 12.702], [6.472, 10.293, 11.779], [5.661, 7.241, 9.04], [8.288, 8.319, 11.351], [8.348, 1.396, 9.928], [8.962, 6.721, 6.53], [7.324, 5.42, 12.221], [8.94, 5.704, 7.81], [10.147, 10.12, 5.494], [1.894, 7.666, 10.941], [7.987, 1.631, 8.325], [7.657, 6.452, 5.559], [0.04, 3.918, 8.967], [5.44, 9.821, 7.456], [5.764, 9.775, 5.849], [8.961, 4.293, 8.606], [3.892, 9.745, 11.902], [6.714, 8.723, 11.395], [4.606, 1.68, 12.451], [3.611, 1.467, 5.931], [2.461, 5.691, 5.418], [6.756, 4.861, 10.829], [8.666, 0.412, 7.528], [8.899, 1.43, 11.485], [1.766, 6.825, 7.664], [0.952, 10.221, 9.151], [6.324, 6.992, 7.603], [1.434, 5.259, 13.452], [4.929, 3.251, 12.508], [6.371, 1.542, 8.398], [6.106, 6.777, 5.998], [9.605, 10.465, 11.852], [8.414, 3.063, 7.676], [5.112, 5.533, 5.595], [1.056, 1.332, 9.515], [1.471, 6.856, 6.056], [6.196, 8.504, 9.875], [10.055, 9.51, 9.548], [4.819, 0.511, 5.254], [2.818, 7.499, 12.215], [8.879, 8.308, 6.935], [5.752, 3.625, 11.15], [3.632, 4.993, 7.641], [3.628, 3.132, 5.608], [0.349, 7.951, 11.435], [10.036, 2.559, 11.312], [9.694, 9.05, 11.055], [5.937, 7.798, 12.494], [1.202, 9.896, 6.001], [1.726, 8.403, 5.521], [1.067, 5.944, 14.876], [1.096, 9.805, 7.605], [4.09, 7.516, 8.684], [7.354, 10.024, 5.522], [9.682, 0.376, 18.608], [1.696, 3.657, 11.072], [0.61, 2.866, 10.16], [10.402, 6.494, 5.788], [4.18, 9.364, 22.312], [9.437, 9.359, 22.324], [5.326, 0.611, 22.746], [2.887, 9.404, 18.605], [5.123, 5.57, 17.179], [0.4, 2.359, 20.927], [1.562, 2.639, 13.606], [5.652, 5.863, 20.927], [5.323, 4.114, 22.741], [9.129, 7.568, 19.132], [4.176, 5.861, 22.311], [8.182, 2.36, 20.741], [9.025, 5.645, 18.788], [1.518, 0.611, 21.209], [7.241, 4.167, 19.06], [9.29, 8.736, 14.811], [5.008, 2.665, 17.601], [10.199, 8.996, 18.346], [0.403, 9.361, 20.929], [8.178, 5.863, 20.74], [10.151, 2.5, 15.737], [8.056, 5.737, 17.09], [1.881, 0.65, 19.129], [1.512, 7.61, 21.205], [5.051, 7.392, 16.278], [6.555, 4.213, 17.17], [5.97, 6.531, 14.699], [2.886, 0.616, 22.685], [8.625, 1.966, 18.756], [0.08, 7.606, 22.739], [2.372, 6.078, 18.218], [5.322, 7.612, 22.742], [2.112, 5.555, 16.154], [4.13, 0.327, 17.987], [8.141, 0.612, 22.702], [5.996, 0.805, 17.292], [4.177, 2.361, 22.314], [9.261, 8.681, 16.694], [2.925, 5.858, 20.722], [1.507, 9.24, 17.141], [1.514, 4.109, 21.207], [2.931, 9.372, 20.724], [0.768, 7.572, 14.791], [5.658, 9.364, 20.932], [3.114, 2.191, 18.373], [2.232, 4.08, 18.718], [2.883, 4.112, 22.68], [9.434, 2.357, 22.324], [0.398, 5.858, 20.924], [2.023, 2.36, 16.711], [8.137, 7.612, 22.697], [6.768, 4.112, 21.223], [0.079, 4.108, 22.742], [8.476, 6.781, 14.454], [2.93, 2.359, 20.723], [9.837, 3.587, 18.446], [2.883, 7.613, 22.674], [6.91, 0.741, 19.058], [8.308, 1.886, 14.818], [0.41, 5.789, 18.005], [9.432, 5.857, 22.323], [7.771, 4.197, 15.244], [8.136, 4.11, 22.697], [8.186, 9.369, 20.741], [0.616, 3.882, 16.924], [0.084, 0.608, 22.744], [1.519, 7.77, 19.16], [6.772, 0.612, 21.226], [3.721, 7.664, 17.865], [5.657, 2.362, 20.933], [6.767, 7.612, 21.224], [7.372, 8.949, 14.356], [8.694, 5.586, 15.524], [3.482, 9.932, 10.463], [2.015, 8.898, 15.378], [7.619, 2.285, 17.05], [9.419, 0.252, 14.727], [3.565, 7.931, 14.966], [5.843, 9.235, 16.531], [3.59, 4.129, 12.615], [7.067, 7.466, 13.988], [8.105, 1.914, 12.813], [1.105, 1.534, 14.982], [10.259, 5.172, 15.491], [6.259, 9.852, 14.98], [6.663, 0.839, 15.348], [6.771, 4.991, 13.89], [5.73, 3.52, 13.868], [1.796, 10.445, 14.562], [4.182, 8.266, 13.152]]}, "structure_after_r2SCAN": {"cell_angstrom": [10.5, 10.5, 28.0], "elements": "O O O Si O Si O Si O O O Si Si O Si O Si O O Si O O O Si Si O O O Si Si O Si O Si O Si O Si O Si O O Si O Si O O O O Si O O O O O O O O O O Si O Si O Si O O O O O Si O Hf Hf O Hf O O O O O O Hf O Hf Hf O Hf O Hf O O O O O Hf Hf Hf O O Hf O Hf O O O O Hf Hf O O O Hf O O O Hf O O Hf O O O Hf O O O O O O Hf O Hf O O O Hf O O Hf O O Hf O Be Be Ga O O O O O Be O Ga O Be O Ga O O Ga", "tags": "111010011010001111101001000000111001010101100100101101010011110010001110222112122122121111221112111212121121212122121122212221212111212212121221111111111111111111", "positions_angstrom": [[2.27, 6.404, 9.977], [5.412, 9.844, 13.96], [4.381, 0.336, 9.74], [3.048, 6.274, 8.486], [5.909, 5.957, 9.963], [3.704, 4.766, 6.021], [3.866, 1.414, 7.531], [5.302, 0.151, 12.563], [2.14, 9.294, 10.091], [5.513, 8.206, 5.406], [8.03, 4.397, 9.884], [8.765, 9.824, 6.339], [5.03, 0.634, 8.348], [2.208, 0.648, 5.582], [2.106, 3.761, 12.57], [6.615, 10.262, 11.666], [5.667, 7.253, 9.022], [8.337, 8.251, 11.208], [8.376, 1.41, 9.91], [8.962, 6.721, 6.53], [7.546, 5.508, 12.139], [8.94, 5.704, 7.81], [10.147, 10.12, 5.494], [1.928, 7.689, 10.936], [7.987, 1.631, 8.325], [7.657, 6.452, 5.559], [0.04, 3.918, 8.967], [5.44, 9.821, 7.456], [5.764, 9.775, 5.849], [8.961, 4.293, 8.606], [3.996, 9.845, 11.987], [6.775, 8.687, 11.26], [4.92, 1.669, 12.612], [3.611, 1.467, 5.931], [2.461, 5.691, 5.418], [6.834, 4.924, 10.821], [8.666, 0.412, 7.528], [8.957, 1.423, 11.436], [1.766, 6.825, 7.664], [0.999, 10.211, 9.143], [6.324, 6.992, 7.603], [1.613, 5.188, 13.261], [5.099, 3.252, 12.607], [6.371, 1.542, 8.398], [6.106, 6.777, 5.998], [9.624, 10.44, 11.78], [8.414, 3.063, 7.676], [5.112, 5.533, 5.595], [1.088, 1.321, 9.458], [1.471, 6.856, 6.056], [6.275, 8.553, 9.727], [10.113, 9.468, 9.507], [4.819, 0.511, 5.254], [2.862, 7.57, 12.198], [8.879, 8.308, 6.935], [5.903, 3.68, 11.264], [3.632, 4.993, 7.641], [3.628, 3.132, 5.608], [0.392, 7.975, 11.472], [10.123, 2.526, 11.274], [9.72, 9.023, 10.997], [5.92, 7.744, 12.23], [1.202, 9.896, 6.001], [1.726, 8.403, 5.521], [1.457, 5.816, 14.746], [1.096, 9.805, 7.605], [4.09, 7.516, 8.684], [7.354, 10.024, 5.522], [10.23, 0.338, 18.492], [1.819, 3.583, 10.947], [0.66, 2.843, 10.092], [10.402, 6.494, 5.788], [4.778, 9.238, 22.103], [10.035, 9.233, 22.115], [5.925, 0.485, 22.537], [3.42, 9.284, 18.426], [5.546, 5.468, 17.045], [0.998, 2.233, 20.718], [1.601, 2.526, 13.45], [6.25, 5.736, 20.718], [5.921, 3.987, 22.532], [9.594, 7.473, 18.787], [4.774, 5.734, 22.102], [8.781, 2.233, 20.532], [9.552, 5.535, 18.555], [2.116, 0.485, 21.0], [7.731, 4.031, 18.864], [9.88, 8.742, 14.58], [5.502, 2.545, 17.395], [10.707, 8.959, 18.181], [1.001, 9.234, 20.72], [8.776, 5.736, 20.531], [10.511, 2.339, 15.772], [8.518, 5.575, 16.894], [2.417, 0.508, 18.942], [2.11, 7.483, 20.996], [5.503, 7.3, 16.103], [6.967, 4.11, 17.005], [6.568, 6.492, 14.619], [3.484, 0.489, 22.476], [9.134, 1.902, 18.525], [0.678, 7.479, 22.53], [2.895, 5.945, 18.001], [5.92, 7.485, 22.534], [2.598, 5.428, 15.936], [4.642, 0.195, 17.761], [8.739, 0.485, 22.494], [6.49, 0.671, 17.118], [4.775, 2.234, 22.105], [9.814, 8.908, 16.449], [3.524, 5.731, 20.513], [2.002, 9.151, 16.996], [2.112, 3.983, 20.998], [3.529, 9.245, 20.515], [1.193, 7.447, 14.731], [6.256, 9.238, 20.723], [3.616, 2.063, 18.157], [2.759, 3.957, 18.57], [3.481, 3.986, 22.471], [10.032, 2.23, 22.115], [0.996, 5.732, 20.715], [2.509, 2.202, 16.57], [8.735, 7.485, 22.488], [7.366, 3.985, 21.014], [0.678, 3.982, 22.532], [9.129, 6.749, 14.444], [3.528, 2.232, 20.514], [10.369, 3.5, 18.331], [3.482, 7.487, 22.466], [7.451, 0.62, 18.847], [8.666, 1.919, 14.733], [0.944, 5.668, 17.816], [10.03, 5.731, 22.114], [8.221, 4.086, 14.988], [8.734, 3.984, 22.488], [8.784, 9.242, 20.532], [1.152, 3.692, 16.779], [0.682, 0.482, 22.535], [2.056, 7.645, 18.965], [7.37, 0.486, 21.017], [4.225, 7.561, 17.684], [6.255, 2.235, 20.724], [7.365, 7.486, 21.015], [7.932, 8.868, 14.125], [9.192, 5.441, 15.379], [3.51, 10.014, 10.559], [2.463, 8.76, 15.257], [8.051, 2.222, 16.845], [9.973, 0.355, 14.398], [3.986, 7.797, 14.829], [6.378, 9.08, 16.36], [3.692, 3.986, 12.587], [7.772, 7.339, 14.136], [8.195, 1.93, 12.769], [1.125, 1.216, 14.642], [10.718, 4.98, 15.405], [6.753, 9.712, 14.793], [7.192, 0.68, 15.194], [7.097, 4.904, 13.754], [5.824, 3.669, 13.981], [2.074, 10.217, 14.335], [4.348, 8.235, 13.008]]}, "run_times": ["melt and quench of 2 cells with the learned potential PET-MAD, 64 runs (162 atoms): 2,162 to 5,181 s each on 4 vCPUs (AMD EPYC, Intel Xeon).", "r²SCAN relaxation, 127 runs (162 atoms): 99 to 544 s each on 16 vCPUs (AMD EPYC, Intel Xeon).", "HSE06 single point, 4 runs (162 atoms): 390 to 727 s each on 16 vCPUs (AMD EPYC, Intel Xeon)."]}